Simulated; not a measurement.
{"formula": "Sc2Zn3Ga", "space_group": "Pmm2", "property": "magnetic ground state among collinear orders", "method": {"name": "r²SCAN", "program": "dft", "known_error": "On metals with no moment on V to Ni or in an f shell in our tests, it told rightly whether a magnet has a net moment or is an antiferromagnet in 4 of 7, gave moments to 7 of 18 that have no magnetic order, and made weak magnets' moments several times too large. Its competing phases and elements may have used one too. Put on one zero, their energies agreed within 0.13 meV per atom in nine of ten, but about one magnetic run in fifty ended in another state."}, "notes": ["The moments are spins alone, and a site's is that within a sphere whose radius is about 0.4 of its atom's shortest bond.", "A label such as Sc1 counts that element's sites, in the structure's order.", "The polarisation is averaged over about 0.1 eV."], "caution": "Some of these results are doubtful; see the notes after them.", "structure": {"cell": {"a": 3.216, "b": 4.297, "c": 7.455}, "sites": [["Sc", "1a", 0, 0, 0], ["Sc", "1b", 0, 0.5, 0.4999], ["Zn", "1c", 0.5, 0, 0.3372], ["Zn", "1c", 0.5, 0, 0.6681], ["Zn", "1d", 0.5, 0.5, 0.8298], ["Ga", "1d", 0.5, 0.5, 0.1651]], "relaxed_in": "r²SCAN", "starting_structure": "a calculated one from the Open Quantum Materials Database"}, "values": {"magnetic_order": "ferromagnetic", "kind_of_order_is_decided_in_this_method": false, "net_moment_μB_per_formula_unit": 0.57, "magnetisation_T": 0.064, "site_moments_μB": {"Sc1": 0.16, "Sc2": 0.17}, "spin_polarisation_at_fermi_level_percent": 12, "list_of_orders": [{"order": "parallel spins", "energy_meV_per_magnetic_atom": 0}, {"order": "no moments", "energy_meV_per_magnetic_atom": 4.0}]}, "ground_state": {"method": "r²SCAN", "program": "dft", "energy_above_hull_meV_per_atom": 19}, "notes_on_the_results": {"notes": ["By their coarse meshes of k-points, the list's energies can be several meV off.", "The magnetic order is undecided, since a rougher run with opposed spins, which are slight within the atomic spheres, ended near or below parallel spins and wasn't followed up. The values are for the lowest of the other states. DFT often gives a metal weak moments that the real one lacks, so this one's may not be real.", "No state is clearly lower than this one, of those found from 13 collinear starts. The list's distances and energies, per Sc, are from rougher runs with fewer k-points, on the structure relaxed from parallel spins. With the two compared states relaxed and with the full k-points, the best other state lies 6.2 meV per Sc higher. One rougher run, whose opposed spins are slight within the atomic spheres, ended 2.7 meV per Sc above parallel spins, and isn't counted among the other states. So their lead may be smaller."]}}